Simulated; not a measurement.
{"formula": "Y(NO3)3", "space_group": "P2_1/c", "property": "spin–orbit splittings at the band edges", "method": {"name": "r²SCAN with spin–orbit coupling", "program": "dft", "known_error": "In our tests on 11 semiconductors with no atom heavier than tellurium, r²SCAN's split-off energies were typically 5% under the measured ones (in Carrier and Wei, arXiv:cond-mat/0403409), while its gaps are usually too narrow, and its spin splittings have had only one test against measurement (Sakano et al., arXiv:1205.3005)."}, "notes": ["The bands, and so the gap, were made self-consistent with spin–orbit coupling, with no atom moved.", "The crystal has an inversion, which with time reversal keeps every level twofold, so no band's spins are split.", "The remaining notes are on the crystal's structure and ground state.", "The gap in r²SCAN+rVV10 is typically 20 to 30% too narrow, by our tests."], "values": {"r²SCAN_gap_without_the_coupling_eV": 3.92, "r²SCAN_gap_with_the_coupling_eV": 3.92, "valence_top_at": "Γ", "conduction_bottom_at": "Γ", "valence_spin_splitting_meV": 0, "valence_spin_splitting_coefficient_α_eV_Å": 0, "conduction_spin_splitting_meV": 0, "conduction_spin_splitting_coefficient_α_eV_Å": 0}, "structure": {"cell": {"a": 10.876, "b": 6.098, "c": 9.567, "beta": 93.06}, "sites": [["Y", "4e", 0.2375, 0.178, 0.2105], ["N", "4e", 0.0075, 0.1123, 0.6715], ["N", "4e", 0.2894, 0.7288, 0.195], ["N", "4e", 0.3847, 0.2149, 0.9691], ["O", "4e", 0.0474, 0.2375, 0.5804], ["O", "4e", 0.0779, 0.07, 0.777], ["O", "4e", 0.0975, 0.5349, 0.8425], ["O", "4e", 0.2219, 0.6795, 0.6015], ["O", "4e", 0.2658, 0.2307, 0.9556], ["O", "4e", 0.3147, 0.5309, 0.1876], ["O", "4e", 0.3323, 0.6575, 0.7947], ["O", "4e", 0.4285, 0.1543, 0.085], ["O", "4e", 0.4445, 0.2385, 0.3687]], "relaxed_in": "r²SCAN+rVV10", "starting_structure": "a calculated one from the Materials Project"}, "ground_state": {"method": "r²SCAN+rVV10", "program": "dft", "energy_above_hull_meV_per_atom": 0, "magnetic_order": "none"}, "notes_on_the_results": {"notes": ["Without the coupling, neither edge is a threefold level that lies clear of the other bands, so no split-off energy is given."]}, "run_times": {"this_property": ["r²SCAN single point, 2 runs (52 atoms): 11 s (18 k-points) and 15 s (72 k-points) on 16 vCPUs (AMD EPYC).", "r²SCAN single point with band energies, 2 runs (52 atoms, 18 k-points): 9 s (bands at 5 k-points) and 29 s (bands at 66 k-points) on 16 vCPUs (AMD EPYC).", "r²SCAN+SOC single point with band energies (52 atoms, 18 k-points, with a search for the band edges over many further k-points): 38 s on 16 vCPUs (AMD EPYC).", "Together these used 27 vCPU-minutes."]}}